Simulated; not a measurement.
{"material": "ScP", "space_group": "Fm-3m (225)", "method": "Plane-wave PAW DFT in our DFT code, on a perfect, fully ordered crystal, which may really be disordered, or stable only at another pressure or temperature. The main method, r²SCAN, relaxed it at 0 K within its space group, and searched its primitive cell for a lower electronic or magnetic state. Its Fermi surface is in r²SCAN, PBEsol, LAK (the meta-GGA of Lebeda, Aschebrock and Kümmel) and HSE06, all from that structure and any moments, with no further search. Spin–orbit coupling is left out unless it's named. The interpolated bands were cut into sheets at a row of energies, for a thermal mean at 295 K, and Chambers's formula was summed over the electrons' semiclassical orbits on them, without magnetic breakdown. Except in any section on phonons, the scattering isn't calculated. Every state is assumed to have either the same mean free path λ or the same relaxation time, whose size then cancels from the weak-field Hall coefficient.", "definitions": "The Hall tensor R is that of E = (R B) × J, and is negative for electrons. Its mean is a third of its trace. The Hall density is 1/|eR|, from that mean, and counts the carriers only for a single round pocket. ρλ is the resistivity times an equal path, and its mean is that of the mean conductivity. The Hall mobility is the size of the mean R over the mean resistivity, so in an anisotropic metal it mixes directions. It's left out where the anisotropy is extreme, or puts it above the mobility for every choice of axes. The ballistic conductance is per area of the named plane. x lies along a, y in the plane of a and b, and z at right angles to both.", "tests": "Our tests, as shares of a Hall tensor's largest component (or of 0.5e-10 m³/C, if that is more), for assumed scattering: in the main method, finer meshes and sheets moved about 4,000 metals' tensors at 0 K by a median 0.3%, about one in 100 by over 10%, and the worst by 56%. Our own sum over the triangles stands in for the orbits where the usual sheets failed, where ρλ differs over tenfold between directions, or where the tensors at 0 and 295 K lie very far apart. In PBEsol, VASP with BoltzTraP2 repeated 131 cells of up to 8 atoms within a median 2.5% for equal paths and 5% for equal times, though a tenth were over about 20% off, and the worst 73%. The finer settings moved the mean transverse magnetoresistance at 100 T nm by a median 0.3% of itself and up to 20%, where it's over 0.001%. HSE06's k-mesh is twice as coarse as the others', and neither it nor the phonons' meshes were tested.", "lab_check": "Our Hall coefficients missed their lab check, which was fixed beforehand for equal paths. In 15 nonmagnetic compounds at room temperature, two of them silicides and none an aluminide, the main method's differed from the measured ones by a median 59%, with one sign wrong, and 5 of 14 elements' signs were wrong too. For equal times the compounds' differed by 57%, with no sign wrong. With the phonons' own scattering they differed by 39%, with no sign wrong, in the 14 that gave a value. Most of the measurements are of films or were read off figures, and three doubtful ones were left out. Other studies of three of our worst misses, which we looked for only afterwards, differ from those used by up to tenfold and lie nearer to ours, so these figures may overstate our errors up to twofold.", "series": ["The P–Sc system: Hall coefficients", "Crystals in Fm-3m with 1 P and 1 X in the primitive cell: Hall coefficients", "Crystals in Fm-3m with 1 Sc and 1 X in the primitive cell: Hall coefficients"], "doubts": ["Some of these results are doubtful; see the notes after them."], "with_the_phonons'_scattering": {"method": "The linearised Boltzmann equation was solved at 295 K, at each functional's own 0 K lattice and without spin–orbit coupling, with harmonic phonons and their couplings from density-functional perturbation theory. It leaves out thermal expansion, anharmonicity, defects and all other scattering. The mean free path is ρλ over the resistivity, averaged over three axes.", "doubts": ["Some of these results are doubtful; see the notes after them."], "by_method": {"r²SCAN": {"Hall_coefficient_1e-10_m3_C": -1.32, "resistivity_uohm_cm": 15.8, "mean_free_path_nm": 31.1, "Hall_mobility_cm2_V_s": 8.4, "cell_lengths_A": [5.318, 5.318, 5.318]}, "PBEsol": {"Hall_coefficient_1e-10_m3_C": 0.873, "resistivity_uohm_cm": 12.0, "mean_free_path_nm": 29.1, "Hall_mobility_cm2_V_s": 7.3, "cell_lengths_A": [5.25, 5.25, 5.25]}, "RPBE": {"Hall_coefficient_1e-10_m3_C": -0.391, "resistivity_uohm_cm": 16.2, "mean_free_path_nm": 27.1, "Hall_mobility_cm2_V_s": 2.4, "cell_lengths_A": [5.359, 5.359, 5.359]}}, "the_resistivity's_lab_check": "This method missed its lab check. At room temperature the main method differed from the measured phonon-limited resistivities of 10 compounds by a factor of 1.6 on average (7 too low). Studies of one compound can differ by 70%. It differed from 16 less certain values, most of which include defects' resistance, by a factor of 1.9 on average (15 too low).", "notes_on_the_results": {"doubts": ["In r²SCAN and RPBE the program puts the Hall tensor's numerical error at over 5%.", "With the phonons' scattering, the methods disagree on the mean Hall coefficient's sign."]}}, "Hall_coefficient_at_295_K_for_assumed_scattering_1e-10_m3_C": {"r²SCAN": {"equal_mean_free_paths": -5.6, "equal_relaxation_times": -0.889}, "PBEsol": {"equal_mean_free_paths": -4.25, "equal_relaxation_times": -2.67}, "LAK": {"equal_mean_free_paths": -7.26, "equal_relaxation_times": 1.54}, "HSE06": {"equal_mean_free_paths": -7.52, "equal_relaxation_times": 0.375}}, "its_mean_for_equal_paths": {"sign": "All 4 methods with a value have it negative, though they share that assumption.", "range_across_methods_1e-10_m3_C": 3.27, "as_percent_of_their_mean_size": 53.0, "equal_times_give_the_opposite_sign_in": ["LAK", "HSE06"]}, "by_band_in_r²SCAN_for_equal_paths": {"about": "The bands near the Fermi level, upwards in energy, but for those with next to no part. Two that a screw axis sticks together on a face of the zone count as one.", "bands": [{"percent_of_the_conductivity": 8.2, "part_of_the_mean_Hall_coefficient_1e-10_m3_C": 4.33}, {"percent_of_the_conductivity": 17.2, "part_of_the_mean_Hall_coefficient_1e-10_m3_C": 6.63}, {"percent_of_the_conductivity": 19.8, "part_of_the_mean_Hall_coefficient_1e-10_m3_C": 6.77}, {"percent_of_the_conductivity": 54.7, "part_of_the_mean_Hall_coefficient_1e-10_m3_C": -23.3}]}, "magnetoresistance": {"about": "The rise of the resistivity in a field, in % and to no finer than 0.001, for equal paths. It depends only on the field times the path. A mean is over fields and currents along x, y and z. These values have no lab check.", "transverse_mean": {"r²SCAN": {"100 T nm": 1.3, "1000 T nm": 72.0}, "PBEsol": {"100 T nm": 1.0, "1000 T nm": 59.0}, "LAK": {"100 T nm": 1.5, "1000 T nm": 83.0}, "HSE06": {"100 T nm": 1.5, "1000 T nm": 85.0}}, "longitudinal_mean": {"r²SCAN": {"100 T nm": 0.092, "1000 T nm": 1.5}, "PBEsol": {"100 T nm": 0.089, "1000 T nm": 1.7}, "LAK": {"100 T nm": 0.1, "1000 T nm": 1.5}, "HSE06": {"100 T nm": 0.11, "1000 T nm": 1.5}}}, "Fermi_surface": {"r²SCAN": {"rho_lambda_1e-16_ohm_m2": 49.1, "mean_speed_1e5_m_s": 7.3, "ballistic_conductance_1e15_S_m2": {"(001)": 0.149, "(110)": 0.152, "(111)": 0.156}}, "PBEsol": {"rho_lambda_1e-16_ohm_m2": 38.1, "mean_speed_1e5_m_s": 7.27, "ballistic_conductance_1e15_S_m2": {"(001)": 0.191, "(110)": 0.196, "(111)": 0.2}}, "LAK": {"rho_lambda_1e-16_ohm_m2": 59.8, "mean_speed_1e5_m_s": 6.95, "ballistic_conductance_1e15_S_m2": {"(001)": 0.122, "(110)": 0.125, "(111)": 0.127}}, "HSE06": {"rho_lambda_1e-16_ohm_m2": 61.3, "mean_speed_1e5_m_s": 7.77, "ballistic_conductance_1e15_S_m2": {"(001)": 0.119, "(110)": 0.122, "(111)": 0.124}}}, "at_0_K": {"Hall_coefficient_1e-10_m3_C": {"r²SCAN": {"equal_mean_free_paths": -5.67, "equal_relaxation_times": -0.936}, "LAK": {"equal_mean_free_paths": -7.38, "equal_relaxation_times": 1.47}, "HSE06": {"equal_mean_free_paths": -7.61, "equal_relaxation_times": 0.319}}, "largest_change_of_a_component_with_finer_meshes_and_sheets_in_r²SCAN": {"equal_mean_free_paths": {"1e-10_m3_C": 0.009, "percent_of_the_largest_component": 0.2}, "equal_relaxation_times": {"1e-10_m3_C": 0.001, "percent_of_the_largest_component": 0.1}}}, "copper_calculated_likewise": {"Hall_coefficient_at_295_K_1e-10_m3_C": {"with_the_phonons'_scattering": {"r²SCAN": -0.399, "PBEsol": -0.389, "RPBE": -0.477}, "equal_mean_free_paths": {"r²SCAN": -0.357, "PBEsol": -0.358, "LAK": -0.35, "HSE06": -0.375}, "equal_relaxation_times": {"r²SCAN": -0.452, "PBEsol": -0.453, "LAK": -0.444, "HSE06": -0.472}}, "transverse_magnetoresistance_at_100_T_nm_percent": {"r²SCAN": 0.027, "PBEsol": 0.027, "LAK": 0.027, "HSE06": 0.028}}, "structure_in_r²SCAN": {"conventional_cell": {"lengths_A": [5.3179, 5.3179, 5.3179], "angles_deg": [90.0, 90.0, 90.0]}, "primitive_vectors_A": [[0.0, 2.659, 2.659], [2.659, 0.0, 2.659], [2.659, 2.659, 0.0]], "fractional_sites": [["Sc", 0.0, 0.0, 0.0], ["P", 0.5, 0.5, 0.5]]}, "notes_on_the_results": {"doubts": ["The mean Hall coefficient's sign depends on the scattering: r²SCAN's for equal paths is the opposite of that for the phonons' own scattering in PBEsol, and so may be wrong.", "In r²SCAN its bands' parts of the mean Hall coefficient for equal paths nearly cancel, so unequal scattering could change even its sign."]}, "run_times": ["r²SCAN relaxation of the crystal, with a search for lower electronic states, in our DFT code (2 atoms): 17 s on 32 vCPUs (AMD EPYC 9755).", "r²SCAN Fermi sheets at 295 K, with their orbits in a magnetic field, in our DFT code (2 atoms): 41 s on 16 vCPUs (AMD EPYC 9755).", "r²SCAN Fermi sheets at 0 K, with their orbits in a magnetic field, in our DFT code, 2 runs (2 atoms): 8 to 11 s each on 16 vCPUs (AMD EPYC, Intel Xeon).", "PBEsol Fermi sheets at 295 K, with their orbits in a magnetic field, in our DFT code (2 atoms): 25 s on 16 vCPUs (Intel Xeon).", "LAK Fermi sheets at 295 K, with their orbits in a magnetic field, in our DFT code (2 atoms): 16 s on 16 vCPUs (AMD EPYC).", "LAK Fermi sheets at 0 K, with their orbits in a magnetic field, in our DFT code (2 atoms): 7 s on 16 vCPUs (AMD EPYC).", "HSE06 Fermi sheets at 295 K, with their orbits in a magnetic field, in our DFT code (2 atoms): 30 s on 16 vCPUs (Intel Xeon).", "HSE06 Fermi sheets at 0 K, with their orbits in a magnetic field, in our DFT code (2 atoms): 11 s on 16 vCPUs (AMD EPYC).", "r²SCAN phonons and their Hall coefficient, in our DFT code (2 atoms): 1,007 s on 32 vCPUs (Intel Xeon).", "PBEsol relaxation of the crystal, with a search for lower electronic states, in our DFT code (2 atoms): 10 s on 32 vCPUs (AMD EPYC).", "PBEsol phonons and their Hall coefficient, in our DFT code (2 atoms): 649 s on 32 vCPUs (Intel Xeon).", "RPBE relaxation of the crystal, with a search for lower electronic states, in our DFT code (2 atoms): 10 s on 32 vCPUs (AMD EPYC).", "RPBE phonons and their Hall coefficient, in our DFT code (2 atoms): 1,202 s on 32 vCPUs (AMD EPYC 9755)."]}